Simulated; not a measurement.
{"formula": "Ba4AmRu3O12", "space_group": "C2/m", "property": "magnetic ground state among collinear orders", "method": {"name": "r²SCAN", "program": "dft", "known_error": "On compounds of Ce, Yb and the actinides in our tests, it told rightly whether a magnet has a net moment or is an antiferromagnet in 29 of 41, and gave moments to 30 of 43 that have no magnetic order."}, "notes": ["The moments are spins alone, and a site's is that within a sphere whose radius is about 0.4 of its atom's shortest bond. That holds only a third to three quarters of a 4d or 5d ion's spin.", "A label such as Ru1 counts that element's sites, in the structure's order.", "The values with spin–orbit coupling rest on a further run, with no atom moved and the spins started along c. All the others leave it out.", "Nearly all the compounds of Am from which the hull is built are copies of like elements' compounds, so a missing competing phase is likelier than usual.", "A partly filled 5f shell has several states in r²SCAN, and a calculation can end in one that is up to 0.1 eV per atom above the lowest, with another gap and another ranking of the magnetic orders. In our tests against measurement, r²SCAN bound trivalent americium too weakly, by about 0.8 eV for each Am atom, and tetravalent by 0.4. So it can make americium divalent where it really isn't.", "The moments on americium are the spins alone, without the orbital moment. In trivalent americium, the usual kind, the orbital moment cancels the spin, so americium may really have no moment.", "r²SCAN puts the filled 5f levels of americium too high and the empty ones too low, which can close a gap.", "Without a U, r²SCAN can turn an insulating oxide or halide with moments into a metal.", "The magnetic orders were compared without spin–orbit coupling, which is strong on Ru, and can change which is lowest.", "r²SCAN can give a metal moments that are too large, or that the real one lacks, and can choose the wrong order."], "caution": "Some of these results are doubtful; see the notes after them.", "values": {"magnetic_order": "antiferromagnetic", "kind_of_order_is_decided_in_this_method": false, "net_moment_μB_per_formula_unit": 0.0, "site_moments_μB": {"Am": [4.81, -4.81], "Ru1": [0.63, -0.63], "Ru2": [1.11, -1.11], "O1": [0.14, -0.14], "O2": [0.12, -0.12, 0.05, -0.05], "O3": [0.14, -0.14], "O4": [0.08, -0.08, 0.04, -0.04]}, "with_spin_orbit": {"sizes_of_spin_moments_μB": {"Am": 4.54, "Ru": {"from": 0.62, "to": 1.09}}}, "without_it_on_the_same_k_points": {"sizes_of_spin_moments_μB": {"Am": 4.81, "Ru": {"from": 0.63, "to": 1.12}}}, "list_of_orders": [{"order": "spins opposed in all of the Ru1–Ru2 pairs at 2.53 Å, all of the Am–Ru2 pairs at 4.11 Å and all at 4.14 Å", "energy_meV_per_magnetic_atom": 0}, {"order": "the ground state's order (spins opposed in half of the Ru1–Ru2 pairs at 2.53 Å, all of the Am–Ru2 pairs at 4.11 Å and all at 4.14 Å)", "energy_meV_per_magnetic_atom": 0.5}, {"order": "Am opposed to Ru (spins opposed in none of the Ru1–Ru2 pairs at 2.53 Å, all of the Am–Ru2 pairs at 4.11 Å and all at 4.14 Å) (0.4 to 0.9 μB on Ru)", "energy_meV_per_magnetic_atom": 22}]}, "structure": {"cell": {"a": 10.158, "b": 5.937, "c": 10.433, "beta": 111.02}, "sites": [["Ba", "4i", 0.1307, 0, 0.3943], ["Ba", "4i", 0.2773, 0, 0.8466], ["Am", "2a", 0, 0, 0], ["Ru", "2d", 0, 0.5, 0.5], ["Ru", "4i", 0.4214, 0, 0.2407], ["O", "4i", 0.2297, 0, 0.1063], ["O", "4i", 0.3805, 0, 0.6137], ["O", "8j", 0.0209, 0.2627, 0.8554], ["O", "8j", 0.1211, 0.2683, 0.6345]], "relaxed_in": "r²SCAN", "starting_structure": "a guess, made by putting other elements into another crystal's structure, with its cell estimated from like compounds, by learned potentials and a fit to DFT's volumes"}, "ground_state": {"method": "r²SCAN", "program": "dft", "energy_above_hull_meV_per_atom": 0}, "notes_on_the_results": {"notes": ["By their coarse meshes of k-points, the list's energies can be several meV off.", "The magnetic order is undecided, since the lowest states are too close to rank with confidence. One of them has a net moment of 3.0 μB per formula unit, and the values are for another. Spins are opposed in half of the Ru1–Ru2 pairs at 2.53 Å. The pairs that O bridges at over 140° are Am–O–Ru at 4.11 Å (166°) and 4.15 Å (168°), all opposed.", "This is the lowest state found from 16 collinear starts. The list's distances and energies, per Am or Ru atom, are from rougher runs with fewer k-points, on the structure relaxed from parallel spins. With the two compared states relaxed and with the full k-points, this state lies 2.6 meV per Am or Ru atom below the state that parallel spins led to. The order that is lowest in the list ends 2.6 meV per Am or Ru atom above this one. Some spins of a parallel start turned over by themselves, so there is no relaxed parallel state to compare with. The list leaves out further states, from +43 up.", "In its magnetic order, a distortion shifts atoms by up to 0.01 Å, which is averaged out in the structure that is given.", "Spin–orbit coupling takes the ground state's density of states at the Fermi level from 0.19 to 0.26 per eV per atom."]}}